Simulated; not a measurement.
{"formula": "Cu3SbS4", "space_group": "Pmn2_1", "property": "point defect", "of": {"defect": "interstitial H"}, "method": {"name": "r²SCAN supercell at one k-point, searched from several starting structures in PBEsol, corrected for its size, and set against HSE06's band edges", "program": "VASP 6.6.1, with our DFT code for the band edges and the permittivity, and pydefect 0.10.1 for the correction", "known_error": "Hydrogen's levels were 0.07 eV from measured ones on average in eight semiconductors; formation energies were 0.5 eV off for Schottky and Frenkel pairs, nearly all in halides, and a like calculation of neutral oxygen vacancies was 0.8 eV off; those tests had no host whose gap r²SCAN closes."}, "notes": ["Charges from +1 to −1 were calculated, in a supercell of 64 atoms whose images lie 11.8 Å apart. There, at one mean-value k-point, away from Γ, VASP relaxed twelve defect structures with PBEsol, and then, with r²SCAN, the best at each charge that the defect held. A relaxation stops, often at its first step in the second functional, once it is predicted to gain under 4 meV more in the first or 8 meV in the second, and that gain is counted. One that runs out of steps may have up to 50 meV left. The size correction (after Kumagai and Oba) uses a static permittivity of 19 to 26 by axis, from our DFT code's perturbation theory with r²SCAN. That functional gives this crystal next to no gap, so the permittivity is a rough one, from a coarse k-mesh that avoids the points of high symmetry.", "H₂ is taken as no richer than at 1000 K and 1 bar, and all else is at 0 K. Steam and hydrogen's other gaseous compounds are counted only as solids at 0 K, so in a crystal that hydrogen reduces easily the true formation energy is higher.", "The values leave out spin–orbit coupling.", "The remaining notes are on the crystal's structure and ground state.", "A real form can lie above another if it is made at high pressure or temperature. DFT can also misrank two forms, as r²SCAN puts rutile above anatase, and hcp Co above bcc.", "r²SCAN puts Cu's and Ag's filled d levels too high, so such a compound's gap is typically 0.6 to 1.1 eV too narrow, and can close."], "caution": "Some of these results are doubtful; see the notes after them.", "structure": {"cell": {"a": 7.551, "b": 6.544, "c": 6.266}, "sites": [["Cu", "2a", 0, 0.1664, 0], ["Cu", "4b", 0.2514, 0.3316, 0.499], ["Sb", "2a", 0, 0.8333, 0.5026], ["S", "2a", 0, 0.1802, 0.6356], ["S", "2a", 0, 0.8324, 0.1145], ["S", "4b", 0.2388, 0.3428, 0.1352]], "relaxed_in": "r²SCAN", "starting_structure": "a calculated one from the Materials Project"}, "values": {"host_band_gap_eV": 0.47, "stable_charges": [0, -1], "further_charges_may_be_stable": true, "transition_levels": [{"charges": "0/-1", "above_valence_band_eV": null, "below_conduction_band_eV": null}], "formation_energy_with_fermi_level_at_valence_band_top_eV": {"0": null, "-1": 1.58}, "formation_energy_with_fermi_level_in_mid_gap_eV": 1.35, "growth_for_these_energies": {"favours_the_defect": "most", "chemical_potentials_from_elements_at_0_K_eV": {"H": -0.71}, "in_equilibrium_with": ["H₂ gas at 1000 K and 1 bar"]}}, "ground_state": {"method": "r²SCAN", "program": "our DFT code", "energy_above_hull_meV_per_atom": 21, "magnetic_order": "none"}, "notes_on_the_results": {"notes": ["Aligned by the mean electrostatic potential, HSE06's valence-band top lies 0.61 eV below r²SCAN's, and its conduction-band bottom 0.13 eV below r²SCAN's, whose gap is 0.00 eV with the supercell's settings. Since its bands meet or nearly do, r²SCAN's edges needn't be the same states as HSE06's, so whatever rests on them is rough. Unless it is said below, a deep level stays put while those edges move, so its depth changes by that edge's shift.", "The level (0/−1) isn't settled: at a charge of 0, not every starting structure settled in the search for a distortion that traps its hole. It isn't known whether the defect can turn positive.", "At a charge of −1, it has 1 S at 1.37 Å, and one S atom has moved 0.7 Å towards it.", "At a charge of +1 a hole lay in or near the valence band, so that state isn't a plain proton.", "In r²SCAN the lowest state at a charge of −1 came from the proton's own structure, and lies 0.70 eV below the best from the other starting structures.", "These further numbers aren't settled. From H₂ gas at 1000 K and 1 bar, the state at a charge of +1 in which some of the charge is in a band costs 1.77 eV with the Fermi level at the valence-band top. With a calculated band mass of 10 free-electron masses, a hydrogen-like model would bind the hole at a charge of 0 by roughly 0.29 eV, though it doesn't hold for so tight an orbit.", "By a count of its electrons it could be a donor, but no run at a positive charge gave a state that is counted. r²SCAN's valence band lies above HSE06's, and may cover a donor level. So any level near that band may be wrong, and a positive charge may be stable.", "These numbers aren't settled, and are only for information. With the Fermi level at the valence-band top, the formation energy came out at 1.47 eV or less at a charge of 0. A bound isn't a run's energy, but that of the next charge with a weakly bound carrier added.", "Only its likeliest places were calculated, so a lower one may have been missed. With so narrow a gap in r²SCAN the bands are far from parabolic, so the band mass is rough, and so is a shallow level's depth. Only the nearest neighbours are listed, so longer bonds may be left out.", "The remaining notes are on the crystal's structure and ground state.", "Another structure of this formula, a measured one (COD 9011133) in space group I-42m, lies 7 meV per atom below the crystal."]}, "run_times": {"this_property": ["Our DFT code, r²SCAN single point (16 atoms, 36 k-points): 13 s on 4 vCPUs (AMD EPYC).", "Our DFT code, HSE06 single point with band energies, 2 runs (16 atoms, 54 k-points, bands at 4 k-points): 3.1 to 3.6 min each on 16 vCPUs (AMD EPYC).", "Our DFT code, HSE06 single point (16 atoms, 54 k-points): 1.7 min on 16 vCPUs (AMD EPYC).", "Our DFT code, r²SCAN single point with band energies (16 atoms, 64 k-points, bands at 4 k-points): 17 s on 4 vCPUs (AMD EPYC).", "Our DFT code, r²SCAN DFPT permittivity and Born charges with their ground state (16 atoms, 36 k-points): 4.6 min on 16 vCPUs (AMD EPYC).", "Our DFT code, r²SCAN DFPT Γ-point phonons with their ground state (16 atoms, 36 k-points): 47 min on 16 vCPUs (AMD EPYC).", "pydefect, finite-size charge corrections, 13 runs: 2 to 3 s each on 4 vCPUs (AMD EPYC), summing to 34 s.", "Its runs, timed or not, include those on the perfect crystal, and any on an element, but not those behind its hull of competing phases."]}}